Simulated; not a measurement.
{"formula": "La2CoCu3", "space_group": "Pmm2", "property": "magnetic moments under pressure", "method": {"name": "r²SCAN, from cells of slightly less and more volume with the shape and atoms relaxed, at 0 K", "program": "dft", "known_error": "In our tests of r²SCAN on three strongly magnetic metals, the net moment's fall with pressure was within 12% of the measured one in two of them, but three times too small in YFe₂, and in 29 crystals whose d ln m/d ln V was 1 or more, another meta-GGA found no magnetic order in half, and typically differed by a factor of two in the rest."}, "notes": ["The remaining notes are on the crystal's structure and ground state.", "r²SCAN puts the magnetic metals Cr, Fe and Co too low in energy beside many of their compounds, so one that has been made can seem unstable, most of all where that element is among its competing phases.", "r²SCAN can give a metal moments that are too large, or that the real one lacks, and can choose the wrong order."], "structure": {"cell": {"a": 3.908, "b": 4.368, "c": 7.199}, "sites": [["La", "1a", 0, 0, 0], ["La", "1b", 0, 0.5, 0.4825], ["Co", "1c", 0.5, 0, 0.3167], ["Cu", "1c", 0.5, 0, 0.6545], ["Cu", "1d", 0.5, 0.5, 0.1589], ["Cu", "1d", 0.5, 0.5, 0.8186]], "relaxed_in": "r²SCAN", "starting_structure": "a calculated one from the Alexandria database"}, "values": {"log_moment_slope_with_log_volume": 1.22, "hydrostatic_bulk_modulus_GPa": 68.7}, "ground_state": {"method": "r²SCAN", "program": "dft", "energy_above_hull_meV_per_atom": 76, "magnetic_order": "antiferromagnetic"}, "notes_on_the_results": {"notes": ["With 2% less and more volume (steps of 0.02 in ln V), and the shape and atoms relaxed, in the same magnetic order, the pressure changes by +1.42 and −1.32 GPa, which is a bulk modulus of 68.7 GPa. Each 1% of volume changes a by 0.54%, b by 0.27% and c by 0.18%.", "The integral of the spin density's size, which is 0.40 μB per atom, changes by −2.49% when squeezed and by +2.39% when stretched, so d ln m/d ln V is 1.22."]}, "run_times": {"this_property": ["r²SCAN relaxation in a fixed cell, 6 runs (12 atoms, 396 k-points, spin-polarised): from 28 s (1 step) to 2.2 min (4 steps) on 16 vCPUs, summing to 8.7 min."]}}